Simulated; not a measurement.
{"formula": "Cs2TlAsBr6", "space_group": "Fm-3m", "property": "spin–orbit splittings at the band edges", "method": {"name": "r²SCAN with spin–orbit coupling", "program": "dft", "known_error": "In our tests on 11 semiconductors with no atom heavier than tellurium, r²SCAN's split-off energies were typically 5% under the measured ones (in Carrier and Wei, arXiv:cond-mat/0403409), while its gaps are usually too narrow, and its spin splittings have had only one test against measurement (Sakano et al., arXiv:1205.3005)."}, "notes": ["The bands, and so the gap, were made self-consistent with spin–orbit coupling, with no atom moved.", "The crystal has an inversion, which with time reversal keeps every level twofold, so no band's spins are split.", "The remaining notes are on the crystal's structure and ground state.", "Without spin–orbit coupling, the gap in r²SCAN+rVV10 of a halide of Tl or Pb is typically about 10% too narrow.", "With spin–orbit coupling a gap in r²SCAN+rVV10 is usually too narrow, so it needn't be nearer the real one than the gap without."], "structure": {"cell": {"a": 11.359}, "sites": [["Cs", "8c", 0.25, 0.25, 0.25], ["Tl", "4a", 0, 0, 0], ["As", "4b", 0.5, 0.5, 0.5], ["Br", "24e", 0.2676, 0, 0]], "relaxed_in": "r²SCAN+rVV10", "starting_structure": "a calculated one from the Materials Project"}, "values": {"r²SCAN_gap_without_the_coupling_eV": 1.04, "r²SCAN_gap_with_the_coupling_eV": 0.56, "valence_top_at": "Γ", "conduction_bottom_at": "Γ", "valence_spin_splitting_meV": 0, "valence_spin_splitting_coefficient_α_eV_Å": 0, "conduction_split_off_energy_eV": 0.62, "conduction_spin_splitting_meV": 0, "conduction_spin_splitting_coefficient_α_eV_Å": 0}, "ground_state": {"method": "r²SCAN+rVV10", "program": "dft", "energy_above_hull_meV_per_atom": 34, "magnetic_order": "none"}, "notes_on_the_results": {"notes": ["Without the coupling, the conduction edge at Γ is a threefold level. With it, the edge there is twofold, counting spins, and a fourfold level lies 618 meV higher, which is the split-off energy.", "Without the coupling, the valence edge isn't a threefold level that lies clear of the other bands, so it gets no split-off energy."]}, "run_times": {"this_property": ["r²SCAN single point, 2 runs (10 atoms): 4 s (3×3×3 k-mesh) and 5 s (5×5×5 k-mesh) on 4 vCPUs (AMD EPYC).", "r²SCAN single point with band energies, 2 runs (10 atoms, 3×3×3 k-mesh): 4 s (bands at 2 k-points) and 7 s (bands at 22 k-points) on 4 vCPUs (AMD EPYC).", "r²SCAN+SOC single point with band energies (10 atoms, 3×3×3 k-mesh, with a search for the band edges over many further k-points): 5 s on 16 vCPUs (Intel Xeon).", "Together these used 2.7 vCPU-minutes."]}}